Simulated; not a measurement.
{"conductor": "TiC (rock salt)", "boundary": "Σ3 (22-1)/(001)[1-10] asymmetric tilt boundary", "disorientation_deg": 60.0, "series": ["The resistance of grain boundaries in TiC (rock salt): the misorientation of the (111) twin, on other planes through [1-10]", "The resistance of the Σ3 (22-1)/(001)[1-10] asymmetric tilt boundary in cubic conductors"], "method": "Landauer transmission at zero bias between two semi-infinite perfect crystals, from plane-wave PAW DFT in our DFT code, in r²SCAN, PBEsol and LAK (the meta-GGA of Lebeda, Aschebrock and Kümmel), all on one structure. The junction's potential comes from a slab of 190 atoms, with about 25 Å or more of each crystal, k-points that span 57 Å or more, Fermi–Dirac occupations at 300 K and no search for lower electronic states. Each crystal's potential comes from a bulk run of its own. The plane waves fade out smoothly around 390 eV in r²SCAN, 390 eV in PBEsol and 570 eV in LAK. The conductance per area, G, is averaged over the electrons' energies at 300 K, with the atoms at rest, and is summed over 1,200 inequivalent k-points in r²SCAN, which the program refined. With G₁ and G₂ the perfect crystals' ballistic conductances, the specific resistance is 1/G − (1/G₁ + 1/G₂)/2, a formula that takes the arriving electrons' directions to be randomised. 1 fΩ m² is 10⁻¹⁵ Ω m². In r²SCAN, PBEsol and LAK we left out the program's second self-consistent run, at 300 K and on refined k-points.", "structure_found_by": "The clean boundary is flat, ordered and at 0 K. 2,475 trials on interatomic potentials, ranked by the learned potential PET-MAD, proposed its forms, at the crystal's own composition. r²SCAN relaxed the best in a periodic bicrystal, whose boundaries are about 13 Å apart, and this is the lowest that ended soundly, or the simplest that ties with it. It was then set between two perfect crystals at r²SCAN's lattice, which were held at the offset of that bicrystal's grains, and r²SCAN relaxed the 18 Å between them again, in a slab with about 7 Å or more of each.", "tests": "On 15 ordered grain boundaries in 11 conductors, 25 Å of each crystal in the slab changed the resistance by at most 0.5%. Relaxing a region about 10 Å thicker around each of those boundaries changed its resistance by at most 2%. As a second code, SIESTA with TBtrans repeated 200 of our smaller ordered boundaries in PBEsol, on the same structures and by the same formula. Of those, 95 had a guest, and 183 were drawn at random. It gave no result on 2 more. Our DFT code's whole resistance differed from SIESTA's by a median 1.3%, and by at most 20%.", "lab_check": "We found no usable measurement of the resistance of a boundary or fault in such a compound. On elemental metals' clean boundaries this method missed its lab check, as in earlier studies, since real polycrystals resisted up to several times as much.", "results": {"r²SCAN": {"specific_resistance_fOhm_m2": 25.5, "conductance_per_fOhm_m2": 0.03484, "perfect_crystal's_ballistic_conductance_per_fOhm_m2": {"lower grain": 0.331, "upper grain": 0.302}, "percent_of_channels_reflected": {"lower grain": 89.5, "upper grain": 88.5}, "percent_that_must_reflect_for_want_of_a_channel_at_the_same_wavevector_of_this_cell": {"lower grain": 37.0, "upper grain": 31.0}, "program's_estimate_of_the_k_sum's_error_in_the_conductance_percent": 0.9}, "PBEsol": {"specific_resistance_fOhm_m2": 24.7, "conductance_per_fOhm_m2": 0.03581, "perfect_crystal's_ballistic_conductance_per_fOhm_m2": {"lower grain": 0.327, "upper grain": 0.303}, "percent_of_channels_reflected": {"lower grain": 89.1, "upper grain": 88.2}, "percent_that_must_reflect_for_want_of_a_channel_at_the_same_wavevector_of_this_cell": {"lower grain": 36.0, "upper grain": 31.0}, "program's_estimate_of_the_k_sum's_error_in_the_conductance_percent": 0.9}, "LAK": {"specific_resistance_fOhm_m2": 24.4, "conductance_per_fOhm_m2": 0.03635, "perfect_crystal's_ballistic_conductance_per_fOhm_m2": {"lower grain": 0.334, "upper grain": 0.305}, "percent_of_channels_reflected": {"lower grain": 89.1, "upper grain": 88.1}, "percent_that_must_reflect_for_want_of_a_channel_at_the_same_wavevector_of_this_cell": {"lower grain": 37.0, "upper grain": 31.0}, "program's_estimate_of_the_k_sum's_error_in_the_conductance_percent": 0.9}}, "range_across_methods_as_percent_of_their_mean": 4.7, "resistivity_that_one_such_boundary_across_a_line_every_10_nm_would_add_uOhm_cm": {"r²SCAN": 255, "PBEsol": 247, "LAK": 244}, "copper_calculated_likewise": {"boundary": "Σ5 (210)[001] symmetric tilt boundary", "specific_resistance_fOhm_m2": {"r²SCAN": 0.142, "PBEsol": 0.14, "LAK": 0.146}, "this_boundary's_over_that": {"r²SCAN": 180, "PBEsol": 180, "LAK": 170}}, "the_boundary": {"about": "In r²SCAN, for the clean boundary in the periodic bicrystal. A bond joins unlike atoms within 2.7 Å. An atom is disturbed if its neighbours lie, as a root mean square, over a tenth of the shortest bond from their places in either grain.", "lattice_constants_A": [4.328, 4.328, 4.328], "energy_J_m2": 2.373, "excess_volume_A3_per_A2": 0.29, "repeat's_area_A2": 28.1, "the_boundary's_plane_is": "no mirror or glide plane", "disturbed_atoms_per_nm2": 64.1, "net_bonds_missing_per_nm2": 7.1, "shortest_distances_A": {"bicrystal": {"C–C": 1.39, "C–Ti": 2.02, "Ti–Ti": 2.89}, "bulk": {"C–C": 3.06, "C–Ti": 2.16, "Ti–Ti": 3.06}}}, "its_electrons": {"method": "r²SCAN", "percent_reflected_at_0.15_eV_below_the_Fermi_level_at_it_and_0.15_eV_above": [91, 89, 84], "least_and_most_Bader_charge_e": {"between_the_crystals": {"C": [-1.96, -1.16], "Ti": [1.54, 1.79]}, "in_the_lower_crystal": {"C": -1.79, "Ti": 1.79}}}, "structure": {"repeat_in_the_plane_A": [[3.0601, 0.0, 0.0], [0.0, 9.1802, 0.0]], "lower_crystal": {"fills_the_heights_below_A": 3.905, "vectors_A": [[-3.0601, 0.0, 0.0], [0.0, -9.1802, 0.0], [1.53, -2.55, 0.7213]], "atoms_A": [["Ti", 2.295, 4.335, 4.265], ["C", 2.295, 1.275, 6.429]]}, "atoms_between_A": [["C", 0.765, 8.929, 4.26], ["Ti", 2.295, 4.33, 4.256], ["C", 2.295, 6.377, 4.973], ["Ti", 0.765, 1.781, 4.981], ["C", 0.765, 3.812, 5.7], ["Ti", 2.295, 8.42, 5.695], ["C", 2.295, 1.266, 6.454], ["Ti", 0.765, 5.867, 6.387], ["C", 0.765, 7.924, 7.138], ["Ti", 2.295, 3.303, 7.11], ["C", 2.295, 5.352, 7.823], ["Ti", 0.765, 0.756, 7.861], ["Ti", 2.295, 7.403, 8.535], ["C", 0.765, 2.768, 8.625], ["Ti", 0.765, 4.843, 9.179], ["C", 2.295, 0.262, 9.477], ["C", 0.765, 6.898, 9.942], ["Ti", 2.295, 2.292, 9.968], ["C", 2.295, 4.332, 10.693], ["Ti", 0.765, 8.882, 10.787], ["Ti", 2.295, 6.331, 11.226], ["Ti", 0.765, 3.851, 11.965], ["C", 0.765, 1.744, 12.019], ["C", 0.765, 6.512, 12.728], ["C", 0.765, 0.667, 12.924], ["Ti", 2.295, 8.299, 13.737], ["Ti", 2.295, 2.284, 13.893], ["C", 0.765, 3.767, 14.011], ["C", 0.765, 6.85, 14.073], ["Ti", 2.295, 5.3, 14.118], ["C", 2.295, 8.423, 15.996], ["C", 2.295, 2.208, 16.025], ["Ti", 0.765, 6.883, 16.111], ["Ti", 0.765, 3.744, 16.14], ["C", 2.295, 5.308, 16.14], ["Ti", 0.765, 0.719, 16.179], ["C", 0.765, 0.715, 18.231], ["Ti", 2.295, 5.314, 18.264], ["Ti", 2.295, 8.355, 18.277], ["C", 0.765, 3.768, 18.27], ["Ti", 2.295, 2.257, 18.281], ["C", 0.765, 6.849, 18.274], ["C", 2.295, 5.307, 20.432], ["C", 2.295, 8.371, 20.415], ["C", 2.295, 2.242, 20.419], ["Ti", 0.765, 6.832, 20.423], ["Ti", 0.765, 0.718, 20.427], ["Ti", 0.765, 3.781, 20.424]], "upper_crystal": {"fills_the_heights_above_A": 21.504, "vectors_A": [[3.0601, 0.0, 0.0], [0.0, 3.0601, 0.0], [-1.53, -1.53, 2.1638]], "atoms_A": [["Ti", 0.765, 9.896, 16.095], ["C", 0.765, 6.836, 18.259]]}}, "run_times": ["r²SCAN relaxation between two leads, in our DFT code (86 atoms): 51 s on 32 vCPUs (AMD EPYC).", "r²SCAN transmission in our DFT code (190 atoms): 1,270 s on 32 vCPUs (AMD EPYC).", "PBEsol transmission in our DFT code (190 atoms): 1,767 s on 32 vCPUs (AMD EPYC).", "LAK transmission in our DFT code (190 atoms): 2,958 s on 32 vCPUs (Intel Xeon)."]}